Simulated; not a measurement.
{"formula": "Ba2ErNbO6", "space_group": "Fm-3m", "property": "Bader charges", "method": {"name": "r²SCAN, with Bader's analysis of the density", "program": "our DFT code", "known_error": "In our tests on ten compounds of lanthanides with 4f in the core, our DFT code's charge on the lanthanide was 0.03 to 0.08 e higher than VASP's, and no other element's differed by more."}, "notes": ["A Bader charge is not an oxidation state: in a salt it's usually smaller, and in an alloy it also counts how the atoms share the space.", "Our own script averages the atoms' charges, and gives any maximum of the density on a bond between two like atoms of a non-metal or metalloid to those atoms.", "The remaining notes are on the crystal's structure and ground state.", "Er is calculated as trivalent, with its 4f electrons held in the core, so their moment and levels are left out. Its PAW file is pslibrary's, regenerated with an added f projector that was set by agreement with VASP.", "The gap in r²SCAN is usually too narrow, but the 4f levels that are left out, above all Pr's and Tb's, can really lie inside a wide gap, and make the real one narrower still."], "values": {"mean_charges_e": {"Ba": 1.59, "Er": 2.17, "Nb": 2.87, "O": -1.37}, "mean_basin_volumes_Å3": {"Ba": 22.8, "Er": 12.1, "Nb": 8.7, "O": 13.8}}, "structure": {"cell": {"a": 8.419}, "sites": [["Ba", "8c", 0.25, 0.25, 0.25], ["Er", "4a", 0, 0, 0], ["Nb", "4b", 0.5, 0.5, 0.5], ["O", "24e", 0.2629, 0, 0]], "relaxed_in": "r²SCAN", "starting_structure": "a calculated one from the Materials Project"}, "ground_state": {"method": "r²SCAN", "program": "our DFT code", "energy_above_hull_meV_per_atom": 0, "magnetic_order_without_4f_moments": "none"}, "run_times": {"this_property": ["Our DFT code, r²SCAN single point with Bader charges (10 atoms, 7×7×7 k-mesh): 10 s on 4 vCPUs (AMD EPYC)."]}}